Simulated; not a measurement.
{"formula": "Na5Ho4Si4O16F", "space_group": "I-4", "property": "shifts of the vibrations at Γ with pressure", "method": {"name": "harmonic modes at Γ, from force constants by perturbation theory in r²SCAN, in cells with 2% less and more volume, with the shape and atoms relaxed", "program": "Our DFT code, with our own scripts for the modes and their slopes", "known_error": "In our tests on 14 insulators without moments, half of 62 measured slopes, all under 10 cm⁻¹ per GPa, were met within 0.4, and nine in ten within 1.1."}, "notes": ["A Grüneisen parameter is −d ln ν/d ln V, and a slope is that times the frequency over the bulk modulus, both at zero pressure and 0 K.", "In our tests, two codes' Grüneisen parameters differed by up to 0.15 for lines above 170 cm⁻¹, and mostly by up to 0.4 for those from 90 to 150, and none under 90 was compared. For a line near 90 cm⁻¹ that pressure softens fast, they were −5.9 and −4.4.", "Polar modes are taken at their transverse frequencies.", "Our tests of these vibrations against measurement had no crystal with a partly filled 4f shell in the core.", "The remaining notes are on the crystal's structure and ground state.", "Ho is calculated as trivalent, with its 4f electrons held in the core, so their moment and levels are left out. Its PAW file is pslibrary's, regenerated with an added f projector that was set by agreement with VASP.", "The gap in r²SCAN is usually too narrow, but the 4f levels that are left out, above all Pr's and Tb's, can really lie inside a wide gap, and make the real one narrower still."], "structure": {"cell": {"a": 11.491, "c": 5.382}, "sites": [["Na", "2a", 0, 0, 0], ["Na", "8g", 0.0892, 0.3947, 0.4903], ["Ho", "8g", 0.1153, 0.8182, 0.4757], ["Si", "8g", 0.1041, 0.2469, 0.9886], ["O", "8g", 0.0333, 0.2063, 0.7412], ["O", "8g", 0.0489, 0.1852, 0.2331], ["O", "8g", 0.1102, 0.3878, 0.0169], ["O", "8g", 0.2036, 0.7629, 0.0693], ["F", "2b", 0, 0, 0.5]], "relaxed_in": "r²SCAN", "starting_structure": "a calculated one from the Materials Project"}, "values": {"highest_mode_slope_cm-1_per_GPa": 6.4, "highest_mode_gruneisen_parameter": 0.8, "least_gruneisen_parameter_of_modes_from_50_cm-1": 0.37, "modes": [{"frequency_cm-1": 87, "symmetry": "B", "allowed_in": "Raman and infrared", "gruneisen_parameter": 1.9, "slope_cm-1_per_GPa": 1.4, "kinetic_energy_and_motion": "Na 59%, Ho 27%"}, {"frequency_cm-1": 88, "symmetry": "E", "allowed_in": "Raman and infrared", "gruneisen_parameter": 0.8, "slope_cm-1_per_GPa": 0.6, "kinetic_energy_and_motion": "Ho 73%, O 21%"}, {"frequency_cm-1": 101, "symmetry": "B", "allowed_in": "Raman and infrared", "gruneisen_parameter": 2.1, "slope_cm-1_per_GPa": 1.8, "kinetic_energy_and_motion": "Na 71%, Ho 19%"}, {"frequency_cm-1": 104, "symmetry": "A", "allowed_in": "Raman", "gruneisen_parameter": 1.3, "slope_cm-1_per_GPa": 1.1, "kinetic_energy_and_motion": "Ho 70%, O 26%"}, {"frequency_cm-1": 110, "symmetry": "A", "allowed_in": "Raman", "gruneisen_parameter": 1.1, "slope_cm-1_per_GPa": 1.0, "kinetic_energy_and_motion": "Ho 84%"}, {"frequency_cm-1": 113, "symmetry": "E", "allowed_in": "Raman and infrared", "gruneisen_parameter": 1.4, "slope_cm-1_per_GPa": 1.3, "kinetic_energy_and_motion": "Na 90%"}, {"frequency_cm-1": 116, "symmetry": "B", "allowed_in": "Raman and infrared", "gruneisen_parameter": 3.0, "slope_cm-1_per_GPa": 2.8, "kinetic_energy_and_motion": "Na 51%, Ho 39%"}, {"frequency_cm-1": 127, "symmetry": "A", "allowed_in": "Raman", "gruneisen_parameter": 0.4, "slope_cm-1_per_GPa": 0.5, "kinetic_energy_and_motion": "O 52%, Na 24%, Ho 23%"}, {"frequency_cm-1": 130, "symmetry": "E", "allowed_in": "Raman and infrared", "gruneisen_parameter": 1.8, "slope_cm-1_per_GPa": 2.0, "kinetic_energy_and_motion": "Ho 51%, Na 32%"}, {"frequency_cm-1": 149, "symmetry": "B", "allowed_in": "Raman and infrared", "gruneisen_parameter": 0.7, "slope_cm-1_per_GPa": 0.8, "kinetic_energy_and_motion": "O 41%, Ho 24%, Na 20%"}, {"frequency_cm-1": 155, "symmetry": "A", "allowed_in": "Raman", "gruneisen_parameter": 1.0, "slope_cm-1_per_GPa": 1.3, "kinetic_energy_and_motion": "Na 63%, O 29%"}, {"frequency_cm-1": 157, "symmetry": "A", "allowed_in": "Raman", "gruneisen_parameter": 1.1, "slope_cm-1_per_GPa": 1.4, "kinetic_energy_and_motion": "Ho 76%"}, {"frequency_cm-1": 157, "symmetry": "E", "allowed_in": "Raman and infrared", "gruneisen_parameter": 1.3, "slope_cm-1_per_GPa": 1.7, "kinetic_energy_and_motion": "Na 46%, O 30%, Ho 20%"}, {"frequency_cm-1": 158, "symmetry": "B", "allowed_in": "Raman and infrared", "gruneisen_parameter": 1.6, "slope_cm-1_per_GPa": 2.0, "kinetic_energy_and_motion": "Ho 33%, O 30%, Na 22%"}, {"frequency_cm-1": 173, "symmetry": "E", "allowed_in": "Raman and infrared", "gruneisen_parameter": 2.46, "slope_cm-1_per_GPa": 3.5, "kinetic_energy_and_motion": "Na 51%, O 21%"}, {"frequency_cm-1": 178, "symmetry": "B", "allowed_in": "Raman and infrared", "gruneisen_parameter": 1.38, "slope_cm-1_per_GPa": 2.0, "kinetic_energy_and_motion": "O 52%, Na 31%"}, {"frequency_cm-1": 180, "symmetry": "E", "allowed_in": "Raman and infrared", "gruneisen_parameter": 1.05, "slope_cm-1_per_GPa": 1.6, "kinetic_energy_and_motion": "O 52%, Na 31%, Ho 16%"}, {"frequency_cm-1": 181, "symmetry": "A", "allowed_in": "Raman", "gruneisen_parameter": 2.37, "slope_cm-1_per_GPa": 3.5, "kinetic_energy_and_motion": "Na 81%"}, {"frequency_cm-1": 183, "symmetry": "A", "allowed_in": "Raman", "gruneisen_parameter": 1.58, "slope_cm-1_per_GPa": 2.4, "kinetic_energy_and_motion": "O 79%"}, {"frequency_cm-1": 195, "symmetry": "B", "allowed_in": "Raman and infrared", "gruneisen_parameter": 2.05, "slope_cm-1_per_GPa": 3.3, "kinetic_energy_and_motion": "O 64%, Ho 23%; stretches Ho–O"}, {"frequency_cm-1": 201, "symmetry": "E", "allowed_in": "Raman and infrared", "gruneisen_parameter": 2.19, "slope_cm-1_per_GPa": 3.6, "kinetic_energy_and_motion": "Na 45%, Ho 22%, O 22%"}, {"frequency_cm-1": 214, "symmetry": "E", "allowed_in": "Raman and infrared", "gruneisen_parameter": 1.76, "slope_cm-1_per_GPa": 3.1, "kinetic_energy_and_motion": "O 45%, Na 28%"}, {"frequency_cm-1": 220, "symmetry": "A", "allowed_in": "Raman", "gruneisen_parameter": 1.0, "slope_cm-1_per_GPa": 1.8, "kinetic_energy_and_motion": "O 48%, Na 25%, Si 21%; shifts SiO₄ groups"}, {"frequency_cm-1": 223, "symmetry": "B", "allowed_in": "Raman and infrared", "gruneisen_parameter": 2.18, "slope_cm-1_per_GPa": 4.0, "kinetic_energy_and_motion": "Na 35%, O 34%, Ho 27%"}, {"frequency_cm-1": 232, "symmetry": "B", "allowed_in": "Raman and infrared", "gruneisen_parameter": 1.67, "slope_cm-1_per_GPa": 3.2, "kinetic_energy_and_motion": "Na 36%, O 32%, Ho 16%"}, {"frequency_cm-1": 232, "symmetry": "E", "allowed_in": "Raman and infrared", "gruneisen_parameter": 1.88, "slope_cm-1_per_GPa": 3.6, "kinetic_energy_and_motion": "O 57%"}, {"frequency_cm-1": 240, "symmetry": "E", "allowed_in": "Raman and infrared", "gruneisen_parameter": 2.63, "slope_cm-1_per_GPa": 5.2, "kinetic_energy_and_motion": "Na 44%, O 43%"}, {"frequency_cm-1": 241, "symmetry": "B", "allowed_in": "Raman and infrared", "gruneisen_parameter": 1.76, "slope_cm-1_per_GPa": 3.5, "kinetic_energy_and_motion": "Na 49%, O 34%"}, {"frequency_cm-1": 245, "symmetry": "A", "allowed_in": "Raman", "gruneisen_parameter": 1.88, "slope_cm-1_per_GPa": 3.8, "kinetic_energy_and_motion": "O 57%, Na 34%"}, {"frequency_cm-1": 254, "symmetry": "A", "allowed_in": "Raman", "gruneisen_parameter": 2.58, "slope_cm-1_per_GPa": 5.4, "kinetic_energy_and_motion": "O 64%, Si 18%; stretches Ho–O"}, {"frequency_cm-1": 273, "symmetry": "B", "allowed_in": "Raman and infrared", "gruneisen_parameter": 0.84, "slope_cm-1_per_GPa": 1.9, "kinetic_energy_and_motion": "F 46%, O 42%"}, {"frequency_cm-1": 274, "symmetry": "A", "allowed_in": "Raman", "gruneisen_parameter": 1.58, "slope_cm-1_per_GPa": 3.5, "kinetic_energy_and_motion": "O 54%, Na 27%, Si 18%; shifts SiO₄ groups"}, {"frequency_cm-1": 276, "symmetry": "E", "allowed_in": "Raman and infrared", "gruneisen_parameter": 2.16, "slope_cm-1_per_GPa": 4.9, "kinetic_energy_and_motion": "O 71%; stretches Ho–O"}, {"frequency_cm-1": 279, "symmetry": "B", "allowed_in": "Raman and infrared", "gruneisen_parameter": 1.45, "slope_cm-1_per_GPa": 3.3, "kinetic_energy_and_motion": "O 82%; turns SiO₄ groups"}, {"frequency_cm-1": 307, "symmetry": "A", "allowed_in": "Raman", "gruneisen_parameter": 2.13, "slope_cm-1_per_GPa": 5.4, "kinetic_energy_and_motion": "O 80%; turns SiO₄ groups"}, {"frequency_cm-1": 309, "symmetry": "E", "allowed_in": "Raman and infrared", "gruneisen_parameter": 1.4, "slope_cm-1_per_GPa": 3.6, "kinetic_energy_and_motion": "O 88%; turns SiO₄ groups"}, {"frequency_cm-1": 321, "symmetry": "B", "allowed_in": "Raman and infrared", "gruneisen_parameter": 1.62, "slope_cm-1_per_GPa": 4.3, "kinetic_energy_and_motion": "O 66%, Si 29%; shifts SiO₄ groups"}, {"frequency_cm-1": 324, "symmetry": "E", "allowed_in": "Raman and infrared", "gruneisen_parameter": 1.61, "slope_cm-1_per_GPa": 4.3, "kinetic_energy_and_motion": "F 61%, O 29%"}, {"frequency_cm-1": 383, "symmetry": "B", "allowed_in": "Raman and infrared", "gruneisen_parameter": 0.91, "slope_cm-1_per_GPa": 2.9, "kinetic_energy_and_motion": "O 92%; bends SiO₄ groups"}, {"frequency_cm-1": 387, "symmetry": "A", "allowed_in": "Raman", "gruneisen_parameter": 1.05, "slope_cm-1_per_GPa": 3.3, "kinetic_energy_and_motion": "O 97%; bends SiO₄ groups"}, {"frequency_cm-1": 393, "symmetry": "E", "allowed_in": "Raman and infrared", "gruneisen_parameter": 0.81, "slope_cm-1_per_GPa": 2.6, "kinetic_energy_and_motion": "O 95%; bends SiO₄ groups"}, {"frequency_cm-1": 416, "symmetry": "B", "allowed_in": "Raman and infrared", "gruneisen_parameter": 0.71, "slope_cm-1_per_GPa": 2.4, "kinetic_energy_and_motion": "O 93%; bends SiO₄ groups"}, {"frequency_cm-1": 420, "symmetry": "A", "allowed_in": "Raman", "gruneisen_parameter": 0.6, "slope_cm-1_per_GPa": 2.1, "kinetic_energy_and_motion": "O 98%; bends SiO₄ groups"}, {"frequency_cm-1": 444, "symmetry": "E", "allowed_in": "Raman and infrared", "gruneisen_parameter": 0.55, "slope_cm-1_per_GPa": 2.0, "kinetic_energy_and_motion": "O 87%; bends SiO₄ groups"}, {"frequency_cm-1": 493, "symmetry": "B", "allowed_in": "Raman and infrared", "gruneisen_parameter": 0.51, "slope_cm-1_per_GPa": 2.1, "kinetic_energy_and_motion": "O 66%, Si 32%; bends SiO₄ groups"}, {"frequency_cm-1": 497, "symmetry": "A", "allowed_in": "Raman", "gruneisen_parameter": 0.5, "slope_cm-1_per_GPa": 2.1, "kinetic_energy_and_motion": "O 72%, Si 27%; bends SiO₄ groups"}, {"frequency_cm-1": 508, "symmetry": "E", "allowed_in": "Raman and infrared", "gruneisen_parameter": 0.38, "slope_cm-1_per_GPa": 1.6, "kinetic_energy_and_motion": "O 70%, Si 29%; bends SiO₄ groups"}, {"frequency_cm-1": 521, "symmetry": "A", "allowed_in": "Raman", "gruneisen_parameter": 0.37, "slope_cm-1_per_GPa": 1.6, "kinetic_energy_and_motion": "O 73%, Si 26%; bends SiO₄ groups"}, {"frequency_cm-1": 524, "symmetry": "B", "allowed_in": "Raman and infrared", "gruneisen_parameter": 0.47, "slope_cm-1_per_GPa": 2.0, "kinetic_energy_and_motion": "O 68%, Si 31%; bends SiO₄ groups"}, {"frequency_cm-1": 539, "symmetry": "E", "allowed_in": "Raman and infrared", "gruneisen_parameter": 0.44, "slope_cm-1_per_GPa": 2.0, "kinetic_energy_and_motion": "O 74%, Si 25%; bends SiO₄ groups"}, {"frequency_cm-1": 549, "symmetry": "A", "allowed_in": "Raman", "gruneisen_parameter": 0.42, "slope_cm-1_per_GPa": 1.9, "kinetic_energy_and_motion": "O 75%, Si 24%; bends SiO₄ groups"}, {"frequency_cm-1": 570, "symmetry": "E", "allowed_in": "Raman and infrared", "gruneisen_parameter": 0.61, "slope_cm-1_per_GPa": 2.9, "kinetic_energy_and_motion": "O 85%; bends SiO₄ groups"}, {"frequency_cm-1": 572, "symmetry": "B", "allowed_in": "Raman and infrared", "gruneisen_parameter": 0.54, "slope_cm-1_per_GPa": 2.6, "kinetic_energy_and_motion": "O 88%; bends SiO₄ groups"}, {"frequency_cm-1": 862, "symmetry": "A", "allowed_in": "Raman", "gruneisen_parameter": 0.49, "slope_cm-1_per_GPa": 3.5, "kinetic_energy_and_motion": "O 89%; stretches Si–O"}, {"frequency_cm-1": 864, "symmetry": "B", "allowed_in": "Raman and infrared", "gruneisen_parameter": 0.54, "slope_cm-1_per_GPa": 3.8, "kinetic_energy_and_motion": "O 92%; stretches Si–O"}, {"frequency_cm-1": 872, "symmetry": "E", "allowed_in": "Raman and infrared", "gruneisen_parameter": 0.61, "slope_cm-1_per_GPa": 4.4, "kinetic_energy_and_motion": "O 92%; stretches Si–O"}, {"frequency_cm-1": 904, "symmetry": "E", "allowed_in": "Raman and infrared", "gruneisen_parameter": 0.78, "slope_cm-1_per_GPa": 5.8, "kinetic_energy_and_motion": "O 65%, Si 34%; stretches Si–O antisymmetrically"}, {"frequency_cm-1": 911, "symmetry": "A", "allowed_in": "Raman", "gruneisen_parameter": 0.83, "slope_cm-1_per_GPa": 6.2, "kinetic_energy_and_motion": "O 67%, Si 33%; stretches Si–O antisymmetrically"}, {"frequency_cm-1": 914, "symmetry": "B", "allowed_in": "Raman and infrared", "gruneisen_parameter": 0.75, "slope_cm-1_per_GPa": 5.7, "kinetic_energy_and_motion": "O 60%, Si 39%; stretches Si–O antisymmetrically"}, {"frequency_cm-1": 927, "symmetry": "A", "allowed_in": "Raman", "gruneisen_parameter": 0.79, "slope_cm-1_per_GPa": 6.0, "kinetic_energy_and_motion": "O 58%, Si 42%; stretches Si–O antisymmetrically"}, {"frequency_cm-1": 934, "symmetry": "B", "allowed_in": "Raman and infrared", "gruneisen_parameter": 0.81, "slope_cm-1_per_GPa": 6.3, "kinetic_energy_and_motion": "O 58%, Si 42%; stretches Si–O antisymmetrically"}, {"frequency_cm-1": 936, "symmetry": "E", "allowed_in": "Raman and infrared", "gruneisen_parameter": 0.75, "slope_cm-1_per_GPa": 5.8, "kinetic_energy_and_motion": "O 58%, Si 42%; stretches Si–O antisymmetrically"}, {"frequency_cm-1": 969, "symmetry": "E", "allowed_in": "Raman and infrared", "gruneisen_parameter": 0.79, "slope_cm-1_per_GPa": 6.3, "kinetic_energy_and_motion": "O 59%, Si 41%; stretches Si–O antisymmetrically"}, {"frequency_cm-1": 978, "symmetry": "B", "allowed_in": "Raman and infrared", "gruneisen_parameter": 0.83, "slope_cm-1_per_GPa": 6.7, "kinetic_energy_and_motion": "O 61%, Si 39%; stretches Si–O antisymmetrically"}, {"frequency_cm-1": 981, "symmetry": "A", "allowed_in": "Raman", "gruneisen_parameter": 0.8, "slope_cm-1_per_GPa": 6.4, "kinetic_energy_and_motion": "O 58%, Si 42%; stretches Si–O antisymmetrically"}], "bulk_modulus_GPa": 121, "percent_change_of_axes_for_1_percent_of_volume": {"a": 0.36, "c": 0.29}}, "ground_state": {"method": "r²SCAN", "program": "our DFT code", "energy_above_hull_meV_per_atom": 0, "magnetic_order_without_4f_moments": "none"}, "notes_on_the_results": {"notes": ["A separate calculation of its harmonic spectrum, by frozen waves, found no imaginary mode at its own wavevectors."]}, "run_times": {"this_property": ["Our DFT code, r²SCAN relaxation in a fixed cell, 5 runs (30 atoms, 160 k-points): from 27 s to 48 s (both of those: 5 steps) on 16 vCPUs (AMD EPYC), summing to 3.0 min.", "Our DFT code, r²SCAN DFPT Γ-point phonons with their ground state, 3 runs (30 atoms, 24 k-points): 6.2 to 22 min each on 16 vCPUs, summing to 46 min.", "Together these used 13 vCPU-hours."]}}